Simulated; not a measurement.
{"formula": "BaMgAg2", "space_group": "R-3m", "property": "Bader charges", "method": {"name": "r²SCAN, with Bader's analysis of the density", "program": "our DFT code", "known_error": "In our tests on over 100 crystals, our DFT code's and VASP's mean charges of an element differed by 0.01 e in the median, and by about 0.3 e at most, in perchlorates, where our DFT code's match a calculation with all the electrons."}, "notes": ["A Bader charge is not an oxidation state: in a salt it's usually smaller, and in an alloy it also counts how the atoms share the space.", "Our own script averages the atoms' charges, and gives any maximum of the density on a bond between two like atoms of a non-metal or metalloid to those atoms.", "Electrons between the atoms, as in an electride, count as an atom's unless the density has a maximum there."], "values": {"mean_charges_e": {"Ba": 1.21, "Mg": 1.32, "Ag": -1.26}, "mean_basin_volumes_Å3": {"Ba": 32.1, "Mg": 11.1, "Ag": 35.7}}, "structure": {"cell": {"a": 4.826, "c": 17.03}, "sites": [["Ba", "3a", 0, 0, 0], ["Mg", "3b", 0, 0, 0.5], ["Ag", "6c", 0, 0, 0.1962]], "relaxed_in": "r²SCAN", "starting_structure": "a calculated one from the Alexandria database"}, "ground_state": {"method": "r²SCAN", "program": "our DFT code", "energy_above_hull_meV_per_atom": 5, "magnetic_order": "none"}, "run_times": {"this_property": ["Our DFT code, r²SCAN single point with Bader charges (4 atoms, 1,936 k-points): 24 s on 4 vCPUs (AMD EPYC)."]}}